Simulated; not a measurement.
{"subject": "Segregation of Mg in place of Al to the Σ5 (310)[001] symmetric tilt boundary of RuAl (CsCl type)", "series": ["Guests in place of Al at the Σ5 (310)[001] symmetric tilt boundary of RuAl (CsCl type), in which the guest changes", "Mg in place of Al at the grain boundaries of RuAl (CsCl type), in which the boundary changes"], "method": "Plane-wave PAW r²SCAN, at a cutoff of 450 eV, with no spin–orbit coupling, zero-point energy or entropy. The periodic cell has 156 sites and one guest for every 0.84 nm² of the boundary, 8.9 Å from its images. Its size is fixed, and its second boundary, whose atoms are held, is 12.5 Å away. The learned potential PET-MAD proposed forms at the boundary from 46 starts. r²SCAN relaxed 6 of those forms, mostly the likeliest to be lowest. The perfect crystal, in a cell of 128 sites, was searched likewise. Throughout, the perfect crystal included, the guest replaces one Al atom. It may prefer another sort of site, which isn't compared here. A guest beside a vacancy wasn't tried, and a large one may lie lower there. Relaxations ran to 0.015 eV/Å, looser than the program's default, on 4 k-points with a Gaussian smearing of 0.25 eV. Each energy is a single point on 26 k-points, at a smearing of 0.15 eV, with a search for lower electronic states, extrapolated to no smearing. In those the program solves a few k-points and interpolates to the rest, which isn't its default, and the search's trials take a coarser mesh. The other cells' meshes are about as dense. The other methods are such single points on r²SCAN's lowest structures, scaled to their own volume of RuAl: PBEsol (360 eV, lengths × 0.9975) and RPBE (360 eV, lengths × 1.0131). Neighbours are an element's atoms up to 1.25 times as far as its nearest. A segregation energy is a form's energy less that of the guest's lowest form in the perfect crystal, so a negative one means that the boundary binds it. Whether the guest would dissolve or precipitate isn't tested.", "known_errors": "In our tests on 6 cases in conducting compounds, twice the area moved the lowest segregation energy by 0.03 eV on average (3% of the mean size, and at most 0.05 eV), and the change in the work of separation by 0.02 eV on average (2% of the mean size, and at most 0.03 eV). Harder searches on other potentials found a form over 0.05 eV lower, in the bulk or at the boundary, in 1 of 20 random cases, and on the faces in 1 of 20. The wider cells were of NiAl, RuAl and TiN, the searches were in those, ZrN and TaN, and neither had a silicide or an antisite.", "lab_check": "Too few measurements could be compared to pass or fail our segregation energies in conducting compounds. Against the only one, a loosely measured free energy in NiAl, r²SCAN bound the guest too strongly, by 438% of the measured size.", "clean_boundary": {"method": "r²SCAN", "crystal": "CsCl type", "sigma": 5, "disorientation_deg": 36.87, "energy_J_m2": 1.424, "excess_volume_A": 0.25, "work_of_separation_J_m2": 3.66, "roomiest_hole_radius_A": 2.05, "roomiest_hole_radius_in_the_bulk_A": 1.67, "repeat_in_coincidence_cells": 1, "found_by": "A search of 759 trials on interatomic potentials, ranked by the learned PET-MAD, varied the grains' slide, the boundary's number of atoms and its repeat, at the crystal's composition. r²SCAN relaxed the lowest candidates, and this is the lowest of those that ended soundly, or the simplest that ties with it."}, "in_the_perfect_crystal": [{"form": "in place of Al", "r²SCAN": {"site_without_the_guest": {"neighbours": "8 Ru at a mean 2.58 Å and 6 Al at a mean 2.98 Å", "Voronoi_volume_A3": 13.3}, "guest_to_neighbours_A": {"Ru": [2.63, 2.63, 2.63, 2.63, 2.63, 2.63, 2.63, 2.63], "Al": [2.97, 2.97, 2.97, 2.97, 2.97, 2.97]}, "guest_Voronoi_volume_A3": 13.8, "largest_move_of_the_host_A": 0.05, "guest_Bader_charge_e": 1.6}}], "at_the_boundary": [{"form": "in place of Al, 0.6 Å from the plane (the roomiest site)", "such_places_per_nm2": 3.55, "r²SCAN": {"site_without_the_guest": {"neighbours": "4 Ru at a mean 2.52 Å and 6 Al at a mean 2.82 Å", "Voronoi_volume_A3": 15.2}, "guest_to_neighbours_A": {"Al": [2.59, 2.69, 2.77, 2.96, 2.98, 2.98], "Ru": [2.59, 2.59, 2.72, 2.72, 3.15, 3.15]}, "guest_Voronoi_volume_A3": 16.0, "largest_move_of_the_host_A": 0.09, "guest_Bader_charge_e": 1.59, "segregation_energy_eV": -1.07}}, {"form": "in place of Al, 2.0 Å from the plane", "such_places_per_nm2": 3.55, "r²SCAN": {"site_without_the_guest": {"neighbours": "6 Ru at a mean 2.54 Å and 6 Al at a mean 2.91 Å", "Voronoi_volume_A3": 13.8}, "guest_to_neighbours_A": {"Ru": [2.56, 2.56, 2.61, 2.61, 2.71, 2.71], "Al": [2.66, 2.8, 2.86, 2.96, 2.96, 3.2]}, "guest_Voronoi_volume_A3": 14.8, "largest_move_of_the_host_A": 0.12, "guest_Bader_charge_e": 1.55, "segregation_energy_eV": -0.34}}, {"form": "in place of Al, 0.9 Å from the plane", "such_places_per_nm2": 3.55, "r²SCAN": {"site_without_the_guest": {"neighbours": "7 Ru at a mean 2.54 Å and 5 Al at a mean 2.97 Å", "Voronoi_volume_A3": 13.5}, "guest_to_neighbours_A": {"Ru": [2.58, 2.58, 2.58, 2.58, 2.59, 2.59, 2.75], "Al": [2.72, 2.9, 2.94, 2.94, 3.22]}, "guest_Voronoi_volume_A3": 14.4, "largest_move_of_the_host_A": 0.1, "guest_Bader_charge_e": 1.57, "segregation_energy_eV": -0.32}}, {"form": "in place of Al, 2.6 Å from the plane", "such_places_per_nm2": 3.55, "r²SCAN": {"site_without_the_guest": {"neighbours": "8 Ru at a mean 2.59 Å and 5 Al at a mean 2.97 Å", "Voronoi_volume_A3": 13.4}, "guest_to_neighbours_A": {"Ru": [2.58, 2.58, 2.62, 2.62, 2.67, 2.67, 2.74, 2.74, 3.11], "Al": [2.74, 2.97, 2.97, 3.07, 3.11]}, "guest_Voronoi_volume_A3": 14.0, "largest_move_of_the_host_A": 0.12, "guest_Bader_charge_e": 1.6, "segregation_energy_eV": -0.26}}, {"form": "in place of Al, 3.2 Å from the plane", "such_places_per_nm2": 3.55, "r²SCAN": {"site_without_the_guest": {"neighbours": "8 Ru at a mean 2.61 Å and 6 Al at a mean 2.95 Å", "Voronoi_volume_A3": 13.4}, "guest_to_neighbours_A": {"Ru": [2.59, 2.59, 2.61, 2.61, 2.66, 2.66, 2.77, 2.77], "Al": [2.75, 2.83, 2.97, 2.97, 3.04, 3.09]}, "guest_Voronoi_volume_A3": 13.9, "largest_move_of_the_host_A": 0.06, "guest_Bader_charge_e": 1.6, "segregation_energy_eV": -0.25}}, {"form": "in place of Al, 1.5 Å from the plane (the tightest site)", "such_places_per_nm2": 3.55, "r²SCAN": {"site_without_the_guest": {"neighbours": "7 Ru at a mean 2.50 Å and 5 Al at a mean 2.96 Å", "Voronoi_volume_A3": 13.0}, "guest_to_neighbours_A": {"Ru": [2.47, 2.52, 2.52, 2.59, 2.59, 2.63, 2.63], "Al": [2.77, 2.84, 2.96, 2.96, 3.25]}, "guest_Voronoi_volume_A3": 13.8, "largest_move_of_the_host_A": 0.1, "guest_Bader_charge_e": 1.57, "segregation_energy_eV": -0.03}}], "lowest_form": {"segregation_energy_eV": {"r²SCAN": -1.07, "PBEsol": -1.05, "RPBE": -0.98}, "agreement": "The methods agree on the sign. In r²SCAN, PBEsol and RPBE the boundary binds the guest. They span 0.09 eV, or 8% of the largest."}, "cohesion": {"method": "The cell is parted at the weakest cut that was found for the clean boundary (others may be as weak) by 13 Å of vacuum, with a dipole correction, and relaxed. The change in the work of separation is the guest's energy on the faces less that in its lowest form at the boundary (Rice and Wang's measure), so a positive one strengthens it and a negative one embrittles it. This is ideal brittle parting, with no plasticity, and it matters only as far as the guest gathers there. r²SCAN relaxed 3 of the potential's forms on the faces.", "lab_check": "Too few measurements could be compared to pass or fail our changes to cohesion in conducting compounds. r²SCAN had the right sign for 0 of 2 guests that mechanical tests find to strengthen NiAl's boundaries, or for 2 of 2 with the guest left where the cut finds it. No other compound was checked.", "doubts": ["Some of these results are doubtful; see the notes after them."], "with_the_guest_in_its_lowest_form_on_or_just_under_either_face": {"form": "in place of Al, 0.8 Å beneath the outermost plane of a face that ends in Ru, though open to the vacuum", "r²SCAN": {"site_without_the_guest": {"neighbours": "5 Ru at a mean 2.56 Å and 4 Al at a mean 2.99 Å"}, "guest_off_that_site_A": 0.36, "guest_to_neighbours_A": {"Ru": [2.66, 2.67, 2.69, 2.7, 2.97], "Al": [3.01, 3.03, 3.1, 3.16]}, "largest_move_of_the_host_A": 0.1, "guest_Bader_charge_e": 1.53, "change_in_work_function_eV": -0.1, "segregation_energy_eV": -1.49}, "change_in_work_of_separation_eV_per_guest": {"r²SCAN": -0.43, "PBEsol": -0.36, "RPBE": -0.35}, "at_this_coverage": {"r²SCAN": {"J_m2": -0.08, "percent_of_the_clean_work": -2.2}}, "agreement": "The methods agree on the sign. In r²SCAN, PBEsol and RPBE it lowers the work of separation of the boundary. They span 0.08 eV, or 19% of the largest."}, "with_the_guest_left_where_that_cut_finds_it": {"form": "in place of Al, 0.3 Å beyond the outermost plane of a face that ends in Al", "r²SCAN": {"site_without_the_guest": {"neighbours": "4 Ru at a mean 2.47 Å and 4 Al at a mean 2.96 Å"}, "guest_off_that_site_A": 0.36, "guest_to_neighbours_A": {"Ru": [2.66, 2.66, 2.67, 2.67], "Al": [3.01, 3.01, 3.11, 3.12]}, "largest_move_of_the_host_A": 0.04, "guest_Bader_charge_e": 1.45, "change_in_work_function_eV": -0.19, "segregation_energy_eV": -1.26}, "change_in_work_of_separation_eV_per_guest": {"r²SCAN": -0.2, "PBEsol": -0.25, "RPBE": -0.2}, "at_this_coverage": {"r²SCAN": {"J_m2": -0.04, "percent_of_the_clean_work": -1.0}}, "agreement": "The methods agree on the sign. In r²SCAN, PBEsol and RPBE it lowers the work of this parting, which isn't the easiest. They span 0.05 eV, or 20% of the largest."}, "notes_on_the_results": {"doubts": ["In r²SCAN, PBEsol and RPBE, on the faces, the cell without the guest is magnetic, and the guest can change its moments."]}}, "structure": {"about": "The lowest form at the boundary, relaxed in r²SCAN, in Å, from the guest outwards. The boundary is normal to z.", "cell": [[8.949, 0.0, 0.0], [0.0, 9.433, 0.0], [0.0, 0.0, 25.033]], "atoms": "Mg 0.00 0.00 0.00; Al 0.00 0.84 2.45; Ru -1.50 0.81 -1.95; Ru 1.50 0.81 -1.95; Al 0.00 -2.36 1.28; Ru -1.51 -2.13 -0.76; Ru 1.51 -2.13 -0.76; Al 0.00 2.55 -1.08; Al 0.00 -1.09 -2.76; Al 2.97 -0.05 -0.17; Al -2.97 -0.05 -0.17; Ru -1.49 2.57 1.07; Ru 1.49 2.57 1.07; Ru 1.48 -1.17 2.95; Ru -1.48 -1.17 2.95; Al -2.97 0.80 2.37; Al 2.97 0.80 2.37; Al 2.99 -2.32 1.29; Al -2.99 -2.32 1.29; Al -2.97 2.55 -1.06; Al 2.97 2.55 -1.06; Al 2.98 -1.08 -2.80; Al -2.98 -1.08 -2.80; Al 0.00 1.88 -3.80; Al 0.00 -3.75 -2.10; Al 0.00 3.47 3.08; Ru 0.00 4.67 0.11; Ru -1.50 1.68 4.14; Ru 1.50 1.68 4.14; Ru -1.49 3.73 -2.75; Ru 1.49 3.74 -2.75; Ru 1.50 -4.15 2.12; Ru -1.50 -4.15 2.12; Ru 1.49 -0.06 -4.69; Ru -1.49 -0.06 -4.69; Ru -4.47 0.80 -1.91; Al 0.00 -0.26 4.97; Ru 4.47 -2.07 -0.76; Ru 1.49 -2.86 -3.86; Ru -1.49 -2.86 -3.86; Al 0.00 -3.03 4.04; Al 2.98 1.87 -3.79; Al -2.98 1.87 -3.79; Al -2.99 -3.74 -2.10; Al 2.99 -3.74 -2.10; Ru -4.47 2.53 1.05; Ru -4.47 -1.17 2.97; Al 2.99 3.46 3.06; Al -2.99 3.46 3.06; Ru 2.99 4.67 0.11; Ru -2.99 4.67 0.11; Al 2.98 -0.26 4.96; Al -2.98 -0.26 4.96; Al 2.98 -3.02 4.04; Al -2.98 -3.02 4.04; Al 0.00 -1.89 -5.73; Ru -4.47 1.67 4.11; Ru -4.47 3.73 -2.73; Ru 1.49 -2.10 5.91; Ru -1.49 -2.10 5.91; Ru 4.47 -4.15 2.12; Ru 4.47 -0.06 -4.69; Ru 1.49 2.80 -5.67; Ru -1.49 2.80 -5.67; Al 0.00 2.66 5.98; Ru 4.47 -2.86 -3.86; Al 0.00 0.87 -6.55; Al 0.00 4.64 -4.71; Al 2.98 -1.88 -5.73; Al -2.98 -1.88 -5.73; Ru 1.49 4.50 4.92; Ru -1.49 4.50 4.92; Ru 1.49 0.73 6.86; Ru -1.49 0.73 6.86; Al 2.99 2.66 5.98; Al -2.99 2.66 5.98; Al 2.98 0.87 -6.55; Al -2.98 0.87 -6.55; Al 2.98 4.64 -4.71; Al -2.99 4.64 -4.71; Ru 4.47 -2.10 5.91; Ru 4.47 2.79 -5.66; Ru 1.49 -3.81 -6.61; Ru -1.49 -3.81 -6.61; Ru 1.49 -0.96 -7.61; Ru -1.49 -0.96 -7.61; Al 0.00 -1.12 7.82; Al 0.00 -4.02 6.80; Ru 4.47 4.50 4.91; Ru 4.47 0.73 6.85; Al 2.98 -1.12 7.82; Al -2.98 -1.12 7.82; Al 2.98 -4.02 6.80; Al -2.99 -4.02 6.80; Al 0.00 3.79 -7.56; Ru 1.49 1.86 -8.41; Ru -1.49 1.86 -8.41; Ru 1.49 3.58 7.84; Ru -1.49 3.58 7.84; Ru 4.47 -3.80 -6.61; Ru 4.47 -0.96 -7.61; Al 0.00 1.66 8.73; Al 0.00 -2.87 -8.47; Al 2.98 3.79 -7.56; Al -2.99 3.79 -7.56; Ru 1.49 -3.05 8.67; Ru -1.49 -3.05 8.67; Al 2.98 1.65 8.73; Al -2.99 1.65 8.73; Al 2.98 -2.87 -8.47; Al -2.99 -2.87 -8.47; Al 0.00 0.08 -9.46; Ru 4.47 1.86 -8.41; Ru 4.47 3.58 7.84; Ru 1.49 -0.22 9.78; Ru -1.49 -0.22 9.78; Al 2.98 0.08 -9.46; Al -2.99 0.08 -9.46; Ru 4.47 -3.05 8.67; Al 0.00 2.74 -10.13; Ru 1.49 -1.75 -10.40; Ru -1.49 -1.75 -10.40; Al 0.00 -2.18 10.44; Ru 4.47 -0.22 9.77; Al 0.00 4.59 9.73; Ru 1.49 -4.71 -9.55; Ru -1.49 -4.71 -9.55; Al 2.98 2.74 -10.13; Al -2.99 2.74 -10.13; Ru 1.49 2.72 10.61; Ru -1.49 2.72 10.61; Al 2.98 -2.18 10.44; Al -2.98 -2.18 10.44; Al 2.98 4.60 9.73; Al -2.98 4.60 9.73; Ru 4.47 -1.75 -10.40; Al 0.00 0.96 11.43; Ru 4.47 -4.71 -9.55; Ru 1.49 1.01 -11.48; Ru -1.49 1.01 -11.48; Al 0.00 -3.57 -11.23; Ru 4.47 2.72 10.61; Al 2.98 0.96 11.43; Al -2.99 0.96 11.43; Al 2.98 -3.57 -11.23; Al -2.99 -3.57 -11.23; Ru 4.47 1.01 -11.48; Ru 0.00 -1.13 -12.40; Ru 1.49 -3.85 11.78; Ru -1.49 -3.85 11.78; Ru 2.98 -1.13 -12.40; Ru -2.99 -1.13 -12.40; Al 0.00 3.55 12.38; Ru 4.47 -3.85 11.78; Al 2.98 3.55 12.38; Al -2.99 3.55 12.38"}, "run_times": ["relaxations with the learned potential PET-MAD, which propose the guest's sites, 3 runs (128 to 156 atoms): 42 to 264 s each on 16 vCPUs (AMD EPYC, Intel Xeon).", "r²SCAN relaxation, 10 runs (128 to 156 atoms): 93 to 308 s each on 8 vCPUs (AMD EPYC, Intel Xeon).", "r²SCAN single point, with a search for lower electronic states, in the DFT code (128 atoms): 162 s on 16 vCPUs (AMD EPYC).", "r²SCAN single point, with a search for lower electronic states, in the DFT code, 3 runs (128 to 156 atoms): 31 to 305 s each on one H100.", "PBEsol stresses of the perfect crystal, for its lattice, in the DFT code (2 atoms): 5 s on 16 vCPUs (AMD EPYC).", "PBEsol single point, with a search for lower electronic states, in the DFT code, 7 runs (128 to 156 atoms): 17 to 109 s each on one H200.", "RPBE stresses of the perfect crystal, for its lattice, in the DFT code (2 atoms): 5 s on 16 vCPUs (AMD EPYC).", "RPBE single point, with a search for lower electronic states, in the DFT code, 5 runs (128 to 156 atoms): 20 to 78 s each on one H200.", "RPBE single point, with a search for lower electronic states, in the DFT code, 2 runs (128 to 156 atoms): 20 to 21 s each on one H100.", "r²SCAN single point, with a search for lower electronic states, in the DFT code, 12 runs (156 atoms): 42 to 248 s each on one H200.", "r²SCAN relaxation, in which at least one calculation stopped for want of memory: 240 s on 8 vCPUs (AMD EPYC).", "r²SCAN relaxation, 3 runs (156 atoms): 448 to 606 s each on 16 vCPUs (AMD EPYC).", "r²SCAN relaxation, 6 runs (156 atoms): 22 to 41 s each on one H200.", "r²SCAN single point, with a search for lower electronic states, in the DFT code (156 atoms): 3,758 s on 32 vCPUs (AMD EPYC)."]}